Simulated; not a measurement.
{"formula": "BiCoPdO6", "space_group": "P-31c", "property": "Bader charges", "method": {"name": "r²SCAN+U (U = 2.3 eV on Co), with Bader's analysis of the density", "program": "our DFT code", "known_error": "In our tests on over 100 crystals, our DFT code's and VASP's mean charges of an element differed by 0.01 e in the median, and by about 0.3 e at most, in perchlorates, where our DFT code's match a calculation with all the electrons."}, "notes": ["A Bader charge is not an oxidation state: in a salt it's usually smaller, and in an alloy it also counts how the atoms share the space.", "Our own script averages the atoms' charges, and gives any maximum of the density on a bond between two like atoms of a non-metal or metalloid to those atoms.", "Electrons between the atoms, as in an electride, count as an atom's unless the density has a maximum there.", "The values leave out spin–orbit coupling."], "caution": "The crystal's structure or ground state is in some doubt; see the notes after the results.", "values": {"mean_charges_e": {"Bi": 2.51, "Co": 1.58, "Pd": 1.59, "O": -0.94}, "mean_basin_volumes_Å3": {"Bi": 13.8, "Co": 6.9, "Pd": 10.4, "O": 11.2}}, "structure": {"cell": {"a": 5.015, "c": 9.046}, "sites": [["Bi", "2b", 0, 0, 0], ["Co", "2c", "1/3", "2/3", 0.25], ["Pd", "2d", "2/3", "1/3", 0.25], ["O", "12i", 0.0129, 0.3681, 0.132]], "relaxed_in": "r²SCAN+U (U = 2.3 eV on Co)", "starting_structure": "a calculated one from the Alexandria database"}, "ground_state": {"method": "r²SCAN+U", "program": "our DFT code", "energy_above_hull_meV_per_atom": 73, "magnetic_order": "none"}, "notes_on_the_results": {"notes": ["The remaining notes are on the crystal's structure and ground state.", "The crystal comes out as a metal with its U, which suits insulators: a U favours moments, and an order of charges or orbitals that would open a gap can be missed.", "Spin–orbit coupling takes the ground state's density of states at the Fermi level from 0.10 to 0.13 per eV per atom."]}, "run_times": {"this_property": ["Our DFT code, r²SCAN+U single point with Bader charges (18 atoms, 600 k-points): 23 s on 16 vCPUs (Intel Xeon)."]}}